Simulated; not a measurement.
{"formula": "Cu2ZnSiSe2S2", "space_group": "C2", "property": "lattice thermal conductivity", "of": {"temperature_K": 300}, "method": {"name": "the phonons' Boltzmann equation with three-phonon, four-phonon and isotope scattering, and wave-like tunnelling between branches, on forces from r²SCAN", "program": "The DFT code, phono3py 4.13 and FourPhonon 1.3, with our own scripts for the force constants", "known_error": "In our test of r²SCAN near 300 K on 44 crystals that are bonded in three dimensions, it lay typically 13% above single crystals' measured values and 50% above polycrystals', and one in ten was off by a factor of 2."}, "notes": ["Se and S are ordered here on sites with like surroundings, over which a real sample may mix them at random. The conductivity is the ordered model's. Scattering by disorder is left out, so the disordered alloy's may be several times lower, above all where it mixes unlike masses.", "The conductivity is a mean over directions, for the perfect lattice as it is at 0 K, whether or not that survives to this temperature.", "The force constants were fitted to the forces in 178 randomly displaced supercells, with Born charges found by perturbation theory with r²SCAN.", "The strongest bonds set the cubic forces' share, which says little of a loosely held atom.", "The carriers' medians are weighted by the heat that each mode carries, and that of the free path needn't be the product of the other two. These medians follow whichever modes still carry the heat, so more scattering can raise them.", "Branches are counted from the lowest at each wavevector.", "The phonons' mesh has 1,210 wavevectors, and a listed mode's share of the heat is that of all its equivalent wavevectors together. The modes nearest Γ also stand for the longer waves that the mesh misses, so their shares, and those of the lowest frequencies, depend on the mesh.", "Tunnelling between branches is in the conductivity, and is left out of the shares of the heat and of the medians.", "The grains' walls are taken to scatter every phonon. The values by axis within one grain have the bulk crystal's tunnelling.", "Wavevectors q are in the reciprocal axes of the conventional cell.", "The remaining notes are on the crystal's structure and ground state.", "r²SCAN puts Cu's and Ag's filled d levels too high, so such a compound's gap is typically 0.6 to 1.1 eV too narrow, and can close."], "values": {"conductivity_W_per_m_K": 5.7, "conductivity_by_axis_W_per_m_K": {"a": 5.7, "b": 5.8, "c": 5.9}, "principal_conductivities_W_per_m_K": [5.6, 5.8, 5.9], "isotopically_pure_conductivity_W_per_m_K": 5.8, "conductivity_in_100_nm_grains_W_per_m_K": 2.3, "conductivity_by_axis_within_one_100_nm_grain_W_per_m_K": {"a": 2.3, "b": 2.4, "c": 2.5}, "frequency_below_which_heat_is_carried_in_100_nm_grains_cm-1": {"50%": 46, "90%": 88}, "percent_of_heat_by_the_lowest_three_branches_in_100_nm_grains": 86, "lattice_thermal_diffusivity_mm2_per_s": 3.0, "isochoric_heat_capacity_MJ_per_m3_K": 1.93, "heat_carriers": {"median_free_path_nm": 180, "median_speed_km_per_s": 2.8, "median_lifetime_ps": 55, "percent_of_heat_capacity_that_carries_half_the_heat": 0.24}, "frequency_below_which_heat_is_carried_cm-1": {"50%": 33, "90%": 62}, "percent_of_heat_by_frequency_cm-1": {"0 to 20": 23, "20 to 30": 19, "30 to 40": 18, "40 to 50": 17, "50 to 60": 11, "60 to 70": 6, "70 to 80": 1, "over 80": 5}, "percent_of_heat_by_branch": {"1": 37, "2": 30, "3": 27, "4": 1, "5": 1, "6": 1, "7 to 24": 3}, "modes_that_carry_the_most_heat": [{"branch": 3, "at": "q = (0, 1/11, 0)", "equivalent_wavevectors": 2, "frequency_cm-1": 27, "speed_km_per_s": 4.7, "lifetime_ps": 140, "percent_of_heat": 4.3}, {"branch": 1, "at": "q = (0, 0, 1/11)", "equivalent_wavevectors": 2, "frequency_cm-1": 16, "speed_km_per_s": 3.0, "lifetime_ps": 310, "percent_of_heat": 4.0}, {"branch": 3, "at": "q = (1/5, 1/11, 0)", "equivalent_wavevectors": 4, "frequency_cm-1": 43, "speed_km_per_s": 4.8, "lifetime_ps": 55, "percent_of_heat": 3.1}, {"branch": 3, "at": "q = (0, 0, 1/11)", "equivalent_wavevectors": 2, "frequency_cm-1": 32, "speed_km_per_s": 5.0, "lifetime_ps": 84, "percent_of_heat": 3.0}, {"branch": 3, "at": "q = (1/5, 0, 0)", "equivalent_wavevectors": 2, "frequency_cm-1": 29, "speed_km_per_s": 4.6, "lifetime_ps": 90, "percent_of_heat": 2.8}, {"branch": 3, "at": "q = (1/5, 0, −1/11)", "equivalent_wavevectors": 2, "frequency_cm-1": 34, "speed_km_per_s": 5.0, "lifetime_ps": 72, "percent_of_heat": 2.6}, {"branch": 2, "at": "q = (1/5, 1/11, −1/11)", "equivalent_wavevectors": 4, "frequency_cm-1": 23, "speed_km_per_s": 3.0, "lifetime_ps": 120, "percent_of_heat": 2.6}, {"branch": 1, "at": "q = (1/5, 1/11, −1/11)", "equivalent_wavevectors": 4, "frequency_cm-1": 20, "speed_km_per_s": 2.3, "lifetime_ps": 200, "percent_of_heat": 2.6}], "heat_capacity_weighted_anharmonic_linewidth_percent_of_frequency": 2.4, "cubic_forces_at_classical_thermal_displacements_percent_of_harmonic": 20, "four_phonon_percent_of_heat_carrying_phonons_scattering": 11, "tunnelling_percent_of_conductivity": 2}, "structure": {"cell": {"a": 12.006, "b": 5.363, "c": 5.373, "beta": 116.04}, "sites": [["Cu", "4c", 0.2502, 0, 0.2811], ["Zn", "2a", 0, 0.4911, 0], ["Si", "2b", 0, 0.0148, 0.5], ["Se", "4c", 0.1277, 0.7682, 0.8631], ["S", "4c", 0.1204, 0.2381, 0.3859]], "relaxed_in": "r²SCAN", "starting_structure": "a calculated one from the Open Quantum Materials Database"}, "ground_state": {"method": "r²SCAN", "program": "dft", "energy_above_hull_meV_per_atom": 10, "magnetic_order": "none"}, "notes_on_the_results": {"notes": ["The direction of the lowest principal value lies 14° from the normal to b and c.", "The conductivity would be 13% higher without four-phonon scattering, and unchanged in the relaxation-time approximation.", "Our own correction for the longest sound waves, which phono3py's mesh samples poorly, gives 20% of the conductivity.", "Tunnelling isn't calculated again for the mean values without four-phonon scattering, with one isotope of each element and in grains, but is held at 0.10 W/(m K).", "By the fitted force constants, the lowest optical mode at Γ is 73 cm⁻¹, with 38% of its kinetic energy on Cu, 30% on Zn and 26% on Se; and the lowest mode of the waves that double the cell, at q = (1/2, 1/2, 1/2), is 56 cm⁻¹, with 64% of its kinetic energy on Cu and 28% on Se.", "A separate calculation of its harmonic spectrum, by frozen waves, found no imaginary mode at its own wavevectors."]}, "run_times": {"this_property": ["Drawing of randomly displaced supercells: 2 s on 4 vCPUs (AMD EPYC).", "r²SCAN single point, 78 runs: from 11 s (40 atoms, 9 k-points) to 29 s (40 atoms, 24 k-points) on 16 vCPUs (AMD EPYC), summing to 21 min.", "r²SCAN single point, 104 runs: from 17 s (24 atoms, 9 k-points) to 45 s (40 atoms, 2×2×2 k-mesh) on 4 vCPUs (AMD EPYC), summing to 53 min.", "r²SCAN DFPT permittivity and Born charges with their ground state (8 atoms, 128 k-points, further k-points of its own for the field's response): 56 s on 16 vCPUs (AMD EPYC).", "phono3py and FourPhonon, phonon Boltzmann transport with three-phonon scattering and randomly sampled four-phonon processes, after a fit of force constants to given forces (8 atoms, 1,210 three-phonon q-points): 4.8 min on 16 vCPUs (Intel Xeon).", "Together these used 11 vCPU-hours."]}}